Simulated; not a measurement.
{"formula": "YbIrF7", "space_group": "P2_1", "property": "refractive index and optical absorption", "method": {"name": "r²SCAN by independent particles, moved to HSE06's gap, without excitons, local fields, phonons or spin–orbit coupling", "program": "dft", "known_error": "We have no test on compounds of ytterbium, and in our tests on 54 other crystals with direct gaps over 1.2 eV, it missed the refractive index measured below the gap by 3% on average."}, "notes": ["Spin–orbit coupling, which is left out, splits a partly filled f shell, and may change the gap and this spectrum markedly.", "The onsets share the error of HSE06's gap. In our one test on a magnet of a 4d or 5d metal HSE06's gap was about 2 eV wider than the measured one, and in 44 magnetic insulators of 3d metals it missed by 0.7 eV on average.", "Coordinates of k are in the reciprocal axes of the conventional cell.", "The remaining notes are on the crystal's structure and ground state.", "r²SCAN binds trivalent Yb too weakly, by about 0.6 eV for each Yb atom beyond its usual error, and divalent YbCl₂ by 0.4, in our tests against measurement. It also puts Yb's filled 4f levels too high, which narrows the gap of a compound of divalent Yb or closes it.", "The ground state's two gaps alone don't show whether spin–orbit coupling has inverted the bands.", "Beside the open 4f shell of trivalent Ce, Eu or Yb, the gap in r²SCAN usually opens at the 4f levels, and was 4 to 8 times too narrow in our tests on five oxides.", "The magnetic orders were compared without spin–orbit coupling, which is strong on Ir, and can change which is lowest.", "r²SCAN can choose the wrong magnetic order, or give one to a crystal that really has none."], "caution": "Some of these results are doubtful; see the notes after them.", "values": {"refractive_index_at_long_wavelengths": 1.85, "electronic_permittivity": 3.43, "refractive_index_at_589_nm": 2.81, "refractive_index_at_589_nm_by_polarisation": {"nearly perpendicular to the ab plane": 2.43, "at 6° from a": 2.99, "along b": 2.99}, "birefringence_at_long_wavelengths": 0.061, "birefringence_at_589_nm": 0.56, "abbe_number": null, "onset_of_direct_absorption_at_1_per_μm_eV": 2.17, "onset_above_band_gap_eV": 0.0, "onset_of_direct_absorption_at_10_per_μm_eV": 2.19, "direct_absorption_at_589_nm_per_μm": 0, "efficiency_of_an_ideal_solar_cell_0.5_μm_thick_by_direct_absorption_percent": 16.8}, "structure": {"cell": {"a": 5.801, "b": 5.487, "c": 8.099, "beta": 103.82}, "sites": [["Yb", "2a", 0.1461, 0, 0.1912], ["Ir", "2a", 0.3217, 0.9879, 0.7259], ["F", "2a", 0.0579, 0.2956, 0.0147], ["F", "2a", 0.1319, 0.2798, 0.709], ["F", "2a", 0.0356, 0.7828, 0.6881], ["F", "2a", 0.2854, 0.9884, 0.4841], ["F", "2a", 0.3716, 0.9733, 0.967], ["F", "2a", 0.384, 0.682, 0.2438], ["F", "2a", 0.4943, 0.1953, 0.2654]], "relaxed_in": "r²SCAN", "starting_structure": "a guess, made by putting other elements into another crystal's structure, and relaxing or resizing it with learned potentials"}, "ground_state": {"method": "r²SCAN", "program": "dft", "energy_above_hull_meV_per_atom": 0, "magnetic_order": "ferromagnetic", "kind_of_order_is_decided_in_this_method": false}, "notes_on_the_results": {"notes": ["The shift to HSE06's gap, of 1.98 eV, is probably set by d or f levels. It would then be false for the other transitions, and this spectrum far from the real one.", "Every transition is moved up by 1.98 eV, which makes the least direct gap 2.17 eV, as in HSE06. That is also its band gap.", "The transition across r²SCAN's least direct gap, at the zone-boundary point k = (0.5, 0, 0), is weak: its Kane energy 2|p|²/m is 0.01 eV, as a mean over polarisations. No transition at that point up to 3.0 eV higher has a mean Kane energy of 1 eV. But absorption is strong just above that gap, so the transition across the least direct gap doesn't describe the edge.", "Up to 9 eV, the mean ε₂, smoothed by 0.1 eV, has 5 peaks, of which the lowest in energy and the most prominent are 8.2 at 2.3 eV, 0.33 at 3.5 eV, 0.83 at 5.5 eV and 1.3 at 6.3 eV.", "The mean index doesn't rise from 656 nm to 486, where it is 2.26 and 1.28, so it has no Abbe number.", "Sunlight (AM1.5G) offers 11.1 mA/cm² above the band gap of 2.17 eV, of which a film 500 nm thick on a mirror, with no reflection at its front, absorbs 9.8. With only the radiative loss of a perfect absorber with that gap, a film's efficiency would be 16.8%. That is as uncertain as the absorption near the edge.", "The shift exceeds the gap that it corrects, so the strength of the absorption near the edge is uncertain. Where that absorption is strong, the index is uncertain too, even at long wavelengths. In a magnet one shift for all transitions is crude, and those within an ion's own shell, which colour many such crystals, are missing. If p, d or f levels of Ir form a band edge, spin–orbit coupling mixes them, which can brighten a weak or forbidden transition, though not one that parity forbids. r²SCAN misplaces the f levels of Yb, so the transitions from or to them are unreliable.", "The remaining notes are on the crystal's structure and ground state.", "The crystal's relaxation moved far from the starting structure.", "The magnetic order is undecided, since the lowest states are too close to rank with confidence.", "The gap depends on the order: in r²SCAN and on the same k-points, another state, with opposed spins and no net moment, has a gap that is 0.07 eV wider."]}, "run_times": {"this_property": ["HSE06 single point with band energies (18 atoms, 36 k-points, bands at 7 k-points, spin-polarised): 19 min on 16 vCPUs (Intel Xeon).", "r²SCAN single point with independent-particle optics (18 atoms, 192 k-points, 74 empty bands, k·p interpolation between the k-points, spin-polarised): 25 min on 32 vCPUs (Intel Xeon).", "r²SCAN single point with independent-particle optics (18 atoms, 192 k-points, 1 k-point for the optics, 42 empty bands, spin-polarised): 14 min on 16 vCPUs (Intel Xeon).", "Together these used 22 vCPU-hours."]}}